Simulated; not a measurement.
{"property": "core-level binding energies and their shifts (XPS)", "surface": "hydroxylated rutile SnO₂(110), with 4.7 terminal OH and 4.7 bridging OH per nm²", "species": "What this step leaves on the surface.", "step": "Later ligand exchange, on hydroxylated rutile SnO₂(110), with 4.7 terminal OH and 4.7 bridging OH per nm²: first GaMe₃ binds at O–H and loses Me as CH₄; and in this step the grafted group loses Me as CH₄ to another O–H", "equation": "O–H* + O–GaMe₂* → (O)₂GaMe* + CH₄", "notation": "A star marks what is bound to the surface. The atoms before a grafted atom count the surface's hydrogens that its ligands have taken, and it may be bonded to more. Me is methyl.", "molecules": ["GaMe₃, trimethylgallium (TMGa)", "CH₄, methane"], "structure_from": "r²SCAN+rVV10 in our DFT code relaxed it, after a search with a learned potential. In that functional the step's energy is +0.28 eV, where a negative one is downhill. That doesn't show that the step occurs, and the product may have lower forms.", "series": ["Core levels after a step on several surfaces: first GaMe₃ binds at X–H and loses Me as CH₄; and in this step the grafted group loses Me as CH₄ to another X–H, changing the surface", "Core levels after a step on hydroxylated rutile SnO₂(110), with 4.7 terminal OH and 4.7 bridging OH per nm²: first MMe₃ binds at O–H and loses Me as CH₄; and in this step the grafted group loses Me as CH₄ to another O–H, changing the central atom M", "Core levels after a step on hydroxylated rutile SnO₂(110), with 4.7 terminal OH and 4.7 bridging OH per nm²: first GaL₃ binds at O–H and loses L as HL; and in this step the grafted group loses L as HL to another O–H, changing the ligand L", "Core levels after a step on hydroxylated rutile SnO₂(110), with 4.7 terminal OH and 4.7 bridging OH per nm²: GaMe₃ loses one Me after another, the first as it arrives from the gas, changing the number of ligands already lost"], "slab": "The slab was cut from the bulk crystal, with 4 trilayers, of which the lowest 2 are held. Water was split on it, at places that were sought with the learned potential PET-MAD and ranked in r²SCAN+rVV10. Its back has the same ending, which is held too. Here its cell has 108 O, 48 Sn, 25 H, Ga and C in all, on 1.29 nm², which makes 0.78 of the added species per nm². Binding on this face changes with the number of layers. On the bare slab, split water is bound about 0.1 eV (6%) more weakly than with five or six.", "definition": "A binding energy is the energy that takes one electron out of that atom's core shell, with the other electrons relaxed and the nuclei held, as in the main line of an X-ray photoelectron spectrum (XPS). It counts from the clean face's vacuum level, with the substrate's own lines held where they are on the clean face, as spectra are aligned in practice. A measured spectrum counts from the sample's Fermi level, and so lies several eV lower, so it's the distances between the lines here, the substrate's included, that compare with one. A shift is this line less the other, so that a positive one is a higher binding energy. Its initial-state part is the change in the depth of the shell's Kohn–Sham level without a hole, and its final-state part is the rest, which is negative where the hole is better screened. Satellites, multiplets and vibrations are left out.", "method": "Plane-wave PAW DFT in VASP 6.6.1, in r²SCAN, HSE06 and PBEsol, all on that one structure, with a cutoff of 450 eV, real-space projectors, Gaussian smearing of 0.05 eV, the Γ point, and the Coulomb kernel cut off across the vacuum. The PAW files are O, Sn_d, H, Ga_d and C. Each energy is the difference of two self-consistent total energies, with and without the hole (ΔSCF). The hole is spherical and has no spin, and the rest of the core is frozen. The runs have no spin. The electron leaves the slab. Our own classical correction turns the thin slab, with a hole in every cell, into a thick solid with one hole. It treats the hole as a charge in a layered dielectric (after Komsa and Pasquarello, Phys. Rev. Lett. 110, 095505, 2013), whose permittivity is the slab's own answer to a field in r²SCAN. With a hole the bands' fillings are held, with few or no empty bands, so VASP's warnings of too few bands and of their order are expected. The energy is minimised until a step gains under 3 meV, or for at most 16 steps (twice, if those still gain over 30), in PBEsol from the ground state's orbitals, and then in each other functional from the last one's. That aims at the state which grows out of the ground state, though where the hole pulls an empty level down, electrons can drift into it. Charges are Bader's, from critic2, and count the hole's own. They're only a rough guide to a shift, since a hole makes its atom's basin swell, and the border between two atoms of one element moves easily. So a species' gain of Bader electrons overstates what the hole draws from the slab, most of all where its atom is bonded to the surface. A bond here is a distance within about 0.4 Å of the sum of two covalent radii.", "scale": "The calculation gives only differences, so each functional is made to match one measured line of each element, which no shift depends on: Ga 2p3/2 at 1116.4 eV from the Fermi level in gallium (as given by the X-Ray Data Booklet), with HSE06 made to match r²SCAN on GaMe3 gas instead; C 1s at 290.84 eV in CH4 gas (as given by Wang and Chong, 2025); O 1s at 539.9 eV in H2O gas (as given by Ozaki et al., 2016); Sn 3d5/2 at 484.9 eV from the Fermi level in white tin (as given by the X-Ray Data Booklet), with HSE06 made to match r²SCAN on SnMe4 gas instead. ", "known_errors": "Our lab check was on OH, water and small molecules on oxides, half of them on TiO₂. r²SCAN missed 14 measured shifts between two lines of one element in one sample by 0.30 eV on average, or 11% of their mean size (HSE06 by 0.31 eV and PBEsol by 0.29 eV), and by 1.1 at most, and had the right sign in 14 of the 14 of 0.2 eV or more. It missed 4 distances between lines of unlike elements by 0.34 eV on average, or 0.16% (HSE06 by 0.26 eV and PBEsol by 0.53 eV), and by 0.5 at most. That met our own marks. It had no case like this one, with such a species on this sort of substrate, so these values' errors may be larger. The scale of Ga and Sn is set in a metallic crystal, and carries over to other materials less well. On such scales r²SCAN's binding energies of gases were off from measurements by -0.1 to +0.1 eV for Sn, -1.2 to -0.3 eV for Ti, -1.1 to -0.3 eV for Cr, +0.3 to +0.4 eV for Fe and +0.2 to +0.9 eV for Co (at most 0.3%), and no other element was tested. A distance between such a line and another element's has that error too, and shifts between like compounds should be surer. On the molecules by which we chose the PAW files, r²SCAN's shifts differed on average from those of all-electron PySCF, whose whole core relaxes, by 0.04 eV for Ga (2%; 4 molecules; 0.29 eV in the final-state part alone), 0.05 eV for C (1%; 10 molecules; 0.03 eV in the final-state part alone), 0.03 eV for O (2%; 8 molecules; 0.05 eV in the final-state part alone) and 0.03 eV for Sn (1%; 5 molecules; 0.17 eV in the final-state part alone). In tests on a few insulators and semiconductors, a line moved by 0.03 eV on average and 0.16 at most with the holes twice as far apart, at the same coverage (21 holes, in PBEsol); by 0.03 eV on average and 0.10 at most with a thicker slab (9 holes, in PBEsol); by 0.01 eV on average and 0.08 at most with a finer k-mesh (15 holes, in PBEsol); by 0.03 eV on average and 0.13 at most with a cutoff of 600 eV and exact projectors (9 holes, in r²SCAN). Between our thin slabs of one compound, the distance of the substrate's own lines from each other varies by up to about 0.4 eV (0.7 in SrTiO₃). No shift of a surface species from a free molecule was checked against measurements, and such a one also has the error of the face's vacuum level. The lines are for this coverage, and include the field of the species in the other cells. In three PBEsol tests outside metals, a quarter of the coverage moved a line by 0.14 to 0.37 eV, or 14 to 27% of the species' change to the vacuum level. A line also depends on its structure: bonds 0.02 Å shorter moved one molecule's Hf 4f by 0.22 eV.", "doubts_on_the_structure": ["Each line's atom is described by its bonds in the structure that was used."], "substrate": {"about": "Its own lines are of a hole on one atom near the clean slab's middle, which is only 7 Å under its outermost atoms, moved by their initial-state shifts to the mean of that element's atoms there.", "binding_energy_eV": {"Sn 3d5/2": {"r²SCAN": 492.1, "HSE06": 492.29, "PBEsol": 491.76}, "O 1s": {"r²SCAN": 536.0, "HSE06": 536.03, "PBEsol": 535.94}}, "electronic_permittivity_in_the_slab's_middle_in_r²SCAN": 3.9, "change_of_the_vacuum_level_from_the_clean_face's_in_r²SCAN_eV": -0.24}, "lines": [{"line": "Ga 2p3/2", "atom": "Ga1", "which_is": "Ga in CH3Ga, bonded to C, and to 4 O of the surface", "atoms_like_it_with_itself": 1, "bond_lengths_ang": {"C": [1.94], "surface O": [2.04, 2.05, 2.12, 2.15]}, "height_over_the_clean_face's_outermost_heavy_atom_ang": 0.3, "binding_energy_eV": {"r²SCAN": 1123.11, "HSE06": 1123.25, "PBEsol": 1122.84}, "shifts": [{"from": "free GaMe3's Ga bonded to 3 C", "eV": {"r²SCAN": -0.04, "HSE06": 0.1, "PBEsol": -0.23}, "initial-state_part_in_r²SCAN_eV": 0.84, "final-state_part_in_r²SCAN_eV": -0.88}], "in_r²SCAN": {"bader_charge_without_and_with_the_hole_e": [1.72, 2.04], "species'_gain_of_bader_electrons_with_the_hole": 0.45, "correction_for_the_hole's_images_already_included_eV": 3.12}}, {"line": "C 1s", "atom": "C2", "which_is": "C in CH3Ga, bonded to 3 H and Ga", "atoms_like_it_with_itself": 1, "bond_lengths_ang": {"H": [1.09, 1.09, 1.09], "Ga": [1.94]}, "height_over_the_clean_face's_outermost_heavy_atom_ang": 2.1, "binding_energy_eV": {"r²SCAN": 289.07, "HSE06": 289.11, "PBEsol": 289.13}, "shifts": [{"from": "free GaMe3's C bonded to 3 H and Ga", "eV": {"r²SCAN": -0.51, "HSE06": -0.48, "PBEsol": -0.55}, "initial-state_part_in_r²SCAN_eV": 0.61, "final-state_part_in_r²SCAN_eV": -1.12}], "in_r²SCAN": {"bader_charge_without_and_with_the_hole_e": [-0.38, -1.21], "species'_gain_of_bader_electrons_with_the_hole": 0.23, "correction_for_the_hole's_images_already_included_eV": 3.4}}, {"line": "O 1s", "atom": "O3", "which_is": "surface O bonded to H and Sn, and to Ga of the species", "atoms_like_it_with_itself": 2, "bond_lengths_ang": {"H": [0.97], "Sn": [2.08], "species Ga": [2.05]}, "height_over_the_clean_face's_outermost_heavy_atom_ang": 0.0, "binding_energy_eV": {"r²SCAN": 537.38, "HSE06": 537.39, "PBEsol": 537.27}, "shifts": [{"from": "the substrate's own line", "eV": {"r²SCAN": 1.38, "HSE06": 1.36, "PBEsol": 1.33}, "initial-state_part_in_r²SCAN_eV": 0.35, "final-state_part_in_r²SCAN_eV": 1.03}], "in_r²SCAN": {"bader_charge_without_and_with_the_hole_e": [-1.26, -0.87], "range_of_the_like_atoms'_initial-state_shifts_from_this_one_eV": [0.0, 0.14], "correction_for_the_hole's_images_already_included_eV": 3.07}}, {"line": "O 1s", "atom": "O4", "which_is": "surface O bonded to 2 Sn, and to Ga of the species", "atoms_like_it_with_itself": 2, "bond_lengths_ang": {"Sn": [2.04, 2.07], "species Ga": [2.15]}, "height_over_the_clean_face's_outermost_heavy_atom_ang": -0.7, "binding_energy_eV": {"r²SCAN": 535.4, "HSE06": 535.42, "PBEsol": 535.44}, "shifts": [{"from": "the substrate's own line", "eV": {"r²SCAN": -0.6, "HSE06": -0.61, "PBEsol": -0.5}, "initial-state_part_in_r²SCAN_eV": -0.61, "final-state_part_in_r²SCAN_eV": 0.01}], "in_r²SCAN": {"bader_charge_without_and_with_the_hole_e": [-1.27, -0.79], "range_of_the_like_atoms'_initial-state_shifts_from_this_one_eV": [0.0, 0.05], "correction_for_the_hole's_images_already_included_eV": 2.96}}], "agreement_of_the_functionals": {"shifts_whose_sign_they_agree_on": 3, "shifts_whose_sign_they_disagree_on": 0, "other_shifts_within_0.1_eV_of_zero_in_one_or_more": 1, "their_mean_span": "0.14 eV, or 22% of the shifts' mean size"}, "clean_face's_top_atoms'_binding_energies_in_r²SCAN_eV": ["O bonded to H and Sn, 0.0 Å deep: 536.67", "O bonded to H and 2 Sn, 0.7 Å deep: 537.29", "O bonded to 3 Sn, 1.8 Å deep: 536.32", "O bonded to 3 Sn, 2.2 Å deep: 536.01", "O bonded to 3 Sn, 3.3 Å deep: 536.24"], "structure": {"about": "In Å, with z along the outward normal. The atoms with lines are numbered, and the rest of the species and the slab's nearest atoms follow.", "cell_ang": [[11.709, 0.0, 0.0], [4.018, 10.997, 0.0], [0.0, 0.0, 28.0]], "atoms": ["Ga1 0.00 0.00 0.00", "C2 -0.34 0.48 1.85", "O3 -0.27 -2.02 -0.22", "O4 -1.90 0.22 -0.98", "H 0.54 0.99 2.26", "H -1.19 1.16 1.89", "H -0.56 -0.40 2.45", "H -1.08 -2.37 0.19", "Sn -0.90 1.29 -2.41", "O 1.99 -0.44 -0.21", "Sn -3.37 -0.60 -2.17", "Sn -0.23 -2.47 -2.24", "O 0.45 1.83 -0.98", "O 0.33 -0.48 -2.38", "H 2.14 -1.30 0.22", "O -2.24 0.37 -3.61", "O 1.85 -2.63 -2.10", "O -2.26 -2.31 -2.38", "O -2.05 2.95 -2.14", "O -4.61 1.06 -2.04", "O -0.78 -4.46 -2.06", "Sn 2.39 -0.62 -2.25", "O -3.10 -3.79 -0.24", "O -4.66 -1.67 -0.89", "H -4.14 -2.42 -0.48"]}, "run_times": ["the ground state of a slab in VASP, in PBEsol and then r²SCAN and then HSE06, with its answer to a field (183 atoms): 6,137 s on 16 vCPUs (AMD EPYC).", "a core hole of a slab in VASP, in PBEsol and then r²SCAN and then HSE06, 4 runs (183 atoms): 3,145 to 4,689 s each on 16 vCPUs (AMD EPYC, Intel Xeon)."]}